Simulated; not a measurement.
{"property": "migration barrier of a dopant or an impurity", "host": "InP", "host_structure": "zinc-blende", "guest": "He", "defect": "interstitial He", "charge": 0, "unpaired_electrons": 0, "choice_of_charge": "Only this charge was tried. It needn't be the stable one at a given Fermi level.", "definition": "The highest point of the lowest path that was found on which the guest can travel without end in at least one direction, counted from the defect's lowest form (a form is a relaxed local minimum), at a fixed charge and spin. As for diffusion in equilibrium, the path needn't pass through that form, though a guest that starts there has to get out of it first. The guest may take a host atom's site while that atom stays beside it (within 3.3 Å for the lowest form, unless the path has a lower one, and about 4.7 Å on the way, or 0.3 Å more in the larger cell). It leaves out the energy to form the defect, and any trapping at others.", "method": "Plane-wave PAW DFT in our DFT code, on the host's r²SCAN lattice, with the supercell fixed and all atoms free. Forms were relaxed from many starts and joined by climbing-image elastic bands, in r²SCAN at 420 eV, in 64 sites with 2×2×2 k-points. The search then went on from its low forms and hops in 216 sites with one mean-value k-point. In all it took 42 relaxations and 10 bands in r²SCAN. r²SCAN's barrier is from single points on the deciding structures, at 520 eV with 2×2×2 k-points. HSE06's adds to each of those the change from r²SCAN to HSE06 in the 64-site cell, where both relaxed the forms and the bands. HSE06 had no search of its own. The barrier has no spin polarisation. Single points at 420 eV, with the searches' k-points, then tested the lowest form and the highest saddle against r²SCAN's triplet and, if that lay under 2.5 eV above, against a start with opposite spins. Warnings about magnetism can come from those. There is no zero-point, thermal, spin–orbit or added dispersion term.", "known_errors": "Against measured barriers of interstitials, r²SCAN missed 13 in covalent semiconductors, mostly silicon, by 0.11 eV on average (at worst 0.75 too low); 5 of H, Li and He in TiO₂, SnO₂ and In₂O₃ by 0.42 eV on average (at worst 1.15 too low); and 10 loosely measured ones, most in nitrides, by 0.43 eV on average (at worst 1.15 too low). HSE06 did about as well. None was of a halogen or in HfO₂, ZrO₂ or Al₂O₃, and a measured barrier can include trapping or be along a harder direction. The search can miss a lower form or path. A second one, with other random starts and twice the effort, moved 3 of 97 barriers by over 0.1 eV. VASP, on the same structures, came within 0.02 eV of 18 r²SCAN barriers of closed-shell defects in hosts with a gap, on average, and 0.11 at worst.", "migration_barrier_eV": {"r2SCAN": 0.55, "HSE06": 0.52}, "r2SCAN_barrier_is_for_travel": "in all three dimensions", "directions": {"about": "These are r²SCAN's as relaxed, and those by extent count from form A. Directions and planes are in the conventional cell, and stand for their equivalents, which together may span more dimensions than one path does. All but the lowest had a lighter search, and so are upper bounds.", "r2SCAN_barriers_by_extent_of_travel_eV": {"in all three dimensions": 0.55}}, "path": {"about": "Structures and energies here are r²SCAN's as relaxed, before the final single points, and energies count from form A. A letter stands for all of a form's copies by symmetry, and a hop may be taken either way. Up to five of the lowest forms are listed, with those on the path. Other atoms than those named may lie well off their sites.", "forms": {"A": {"r2SCAN_energy_eV": 0.0, "is": "He between the sites. Nearest to the guest are 4 In at 2.61 to 2.62 Å and 6 P at 2.95 to 2.96 Å."}, "B": {"r2SCAN_energy_eV": 0.08, "is": "He between the sites. Nearest to the guest are 4 P at 2.60 Å and 6 In at 2.96 to 2.97 Å."}}, "hops": [{"hop": 1, "between": ["A", "B"], "largest_moves": "He by 2.6 Å", "r2SCAN_energies_along_it_eV": [0.0, 0.26, 0.55, 0.41, 0.26, 0.08], "is_the_highest": true}], "a_sequence_of_hops_that_repeats": [1, 1], "at_the_highest_saddle": "Nearest to the guest are 3 P at 2.51 Å and 3 In at 2.53 Å."}, "r2SCAN_as_relaxed_by_sites_in_the_supercell_eV": {"64": 0.55, "216": 0.55, "64, for the larger cell's form and saddle": 0.55}, "structures": {"about": "The cells are the host's r²SCAN ones. The atoms are those within 4.5 Å of the guest, in Å from it, as r²SCAN relaxed them. The saddle needn't lie beside the lowest form.", "space_group": "F-43m (216)", "conventional_cell_ang": [[5.907, 0.0, 0.0], [0.0, 5.907, 0.0], [0.0, 0.0, 5.907]], "supercell_ang": [[0.0, -17.722, 0.0], [-17.722, 0.0, 0.0], [0.0, 0.0, -17.722]], "lowest_form": ["He 0.00 0.00 0.00", "In -1.51 1.51 1.51", "In 1.51 1.51 -1.51", "In 1.51 -1.52 1.51", "In -1.51 -1.51 -1.51", "P 0.00 0.00 2.95", "P 2.95 0.00 0.00", "P -2.95 0.00 -0.01", "P 0.00 0.00 -2.96", "P 0.00 2.96 0.00", "P 0.00 -2.96 0.00"], "highest_saddle": ["He 0.00 0.00 0.00", "P -0.82 -0.81 2.23", "P 2.23 -0.81 -0.82", "P -0.82 2.23 -0.82", "In 0.75 -2.30 0.75", "In -2.30 0.75 0.75", "In 0.75 0.75 -2.30", "P 2.16 2.16 2.16", "In 3.66 0.69 0.68", "In 0.68 0.69 3.66", "In 0.68 3.66 0.68", "In -2.23 -2.23 -2.23", "P -0.76 -3.72 -0.76", "P -0.76 -0.76 -3.72", "P -3.72 -0.76 -0.76"]}, "warnings_in_any_run_including_those_set_aside": {"cutoff_below_recommended": "The cutoff of 420 eV is below the recommended 700 eV.", "neb_end_point": "The last end point is at least 0.074 eV higher than another geometry on the same side of the energy maximum, so the barrier from this end point is underestimated.", "lost_moment": "An atom or the cell lost its initial magnetic moment."}, "run_times": ["a first look at one charge, with several r²SCAN relaxations side by side, in our DFT code (65 atoms): 478 s on 16 vCPUs (AMD EPYC).", "a stretch of the search, which is many r²SCAN relaxations and elastic bands, in our DFT code (65 atoms): 2,850 s on 16 vCPUs (AMD EPYC).", "r²SCAN single point, in our DFT code, 2 runs (65 atoms): 46 to 53 s each on 16 vCPUs (AMD EPYC).", "a stretch of the search, which is many r²SCAN relaxations and elastic bands, in our DFT code (217 atoms): 1,015 s on 32 vCPUs (AMD EPYC).", "r²SCAN single point, at the higher cutoff and on the finer mesh, in our DFT code, 3 runs (217 atoms): 365 to 409 s each on 16 vCPUs (AMD EPYC).", "relaxations in r²SCAN and then in HSE06, in our DFT code, 2 runs (65 atoms): 561 to 579 s each on 16 vCPUs (AMD EPYC).", "elastic bands in r²SCAN and then in HSE06, with their ends' relaxations, in our DFT code (65 atoms): 1,138 s on 16 vCPUs (AMD EPYC).", "HSE06 single point, in our DFT code (65 atoms): 618 s on 16 vCPUs (AMD EPYC).", "r²SCAN single points that test a closed shell against spin-polarised states, in our DFT code (217 atoms): 438 s on 32 vCPUs (AMD EPYC).", "r²SCAN and HSE06 single points that test a closed shell against spin-polarised states, in our DFT code, 2 runs (65 atoms): 2,927 to 3,310 s each on 16 vCPUs (AMD EPYC)."]}